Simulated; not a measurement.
{"formula": "MnPd6Ge", "space_group": "P4/mmm", "property": "magnetic moments under pressure", "method": {"name": "r²SCAN, from cells of slightly less and more volume with the shape and atoms relaxed, at 0 K", "program": "dft", "known_error": "In our tests of r²SCAN on three strongly magnetic metals, the net moment's fall with pressure was within 12% of the measured one in two of them, but three times too small in YFe₂, and in 29 crystals whose d ln m/d ln V was 1 or more, another meta-GGA found no magnetic order in half, and typically differed by a factor of two in the rest."}, "notes": ["The remaining notes are on the crystal's structure and ground state.", "r²SCAN can give a metal moments that are too large, or that the real one lacks, and can choose the wrong order."], "values": {"log_moment_slope_with_log_volume": 0.35, "hydrostatic_bulk_modulus_GPa": 168}, "structure": {"cell": {"a": 3.929, "c": 7.679}, "sites": [["Mn", "1a", 0, 0, 0], ["Pd", "1c", 0.5, 0.5, 0], ["Pd", "1d", 0.5, 0.5, 0.5], ["Pd", "4i", 0, 0.5, 0.2537], ["Ge", "1b", 0, 0, 0.5]], "relaxed_in": "r²SCAN", "starting_structure": "a calculated one from the Alexandria database"}, "ground_state": {"method": "r²SCAN", "program": "dft", "energy_above_hull_meV_per_atom": 56, "magnetic_order": "ferromagnetic"}, "notes_on_the_results": {"notes": ["With 2% less and more volume (steps of 0.02 in ln V), and the shape and atoms relaxed, in the same magnetic order, the pressure changes by +3.53 and −3.17 GPa, which is a bulk modulus of 168 GPa. Each 1% of volume changes a by 0.34% and c by 0.32%.", "The integral of the spin density's size, which is 0.66 μB per atom, changes by −0.71% when squeezed and by +0.68% when stretched, so d ln m/d ln V is 0.35. The net moment changes by −0.045 and +0.043 μB per formula unit."]}, "run_times": {"this_property": ["r²SCAN relaxation in a fixed cell, 7 runs (8 atoms, 810 k-points, spin-polarised): from 13 s (3 steps) to 32 s (2 steps) on 16 vCPUs, summing to 2.6 min."]}}